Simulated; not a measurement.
{"formula": "Sc2MgGa", "space_group": "P4/mmm", "property": "relaxed structure and formation energy", "method": {"name": "r²SCAN", "program": "dft", "known_error": "On alloys and other crystals with few anions or none in our tests, it missed measured formation enthalpies by 0.05 eV per atom and volumes by 1.5% on average. Its competing phases and elements may have used any of our builds. Put on one zero, their energies agreed within 0.13 meV per atom in nine of ten, but about one magnetic run in fifty ended in another state."}, "notes": ["The hull is built from a list of measured and predicted phases of these elements, in the same method. Most of those were relaxed by a learned potential and then loosely by DFT, which in a few left the potential's cell as it was.", "In our tests the cohesive energies of 22 transition metals missed by 0.4 eV per atom on average, and a compound carries its elements' errors in proportion.", "The states at the Fermi level are averaged over about 0.1 eV.", "The formation energy is relative to hcp Sc (ferromagnetic in r²SCAN, unlike the real metal; the moments lower that metal by about 40 meV per Sc atom), hcp Mg and α-Ga."], "caution": "Some of these results are doubtful; see the notes after them.", "structure": {"cell": {"a": 4.543, "c": 3.955}, "sites": [["Sc", "2e", 0, 0.5, 0.5], ["Mg", "1a", 0, 0, 0], ["Ga", "1c", 0.5, 0.5, 0]], "relaxed_in": "r²SCAN", "before_relaxation": {"source": "a calculated one from the Alexandria database", "space_group": "P4/mmm", "cell": {"a": 4.583, "c": 3.911}, "sites": [["Sc", "2e", 0, 0.5, 0.5], ["Mg", "1a", 0, 0, 0], ["Ga", "1c", 0.5, 0.5, 0]]}}, "values": {"formation_energy_eV_per_atom": -0.363, "energy_above_hull_meV_per_atom": 52, "cohesive_energy_eV_per_atom": 3.51, "band_gap_eV": 0.0, "states_at_fermi_level_per_eV_per_atom": 0.63, "unenhanced_sommerfeld_coefficient_mJ_per_K2_per_mol_of_atoms": 1.48, "density_g_per_cm3": 3.74, "volume_Å3_per_atom": 20.41, "magnetic_order": "antiferromagnetic", "kind_of_order_is_decided_in_this_method": false, "net_moment_μB_per_formula_unit": 0.0, "dimensions_of_bonding": 3, "is_polar": false, "nearest_neighbours_Å": {"Sc–Ga": 3.01, "Sc–Mg": 3.01}, "neighbours": {"Sc": "4 Mg at 3.01 Å, 4 Ga at 3.01 Å and 4 Sc at 3.21 Å [cuboctahedron]", "Mg": "8 Sc at 3.01 Å and 4 Ga at 3.21 Å [cuboctahedron]", "Ga": "8 Sc at 3.01 Å and 4 Mg at 3.21 Å [cuboctahedron]"}, "shortest_distances_of_other_pairs_Å": {"Mg–Mg": 3.96, "Ga–Ga": 3.96}, "lowest_mixture_of_other_formulas": [{"formula": "Sc3Ga2", "space_group": "I4/mcm", "share_of_atoms": 0.625, "formation_energy_eV_per_atom": -0.643, "structure_is_from": "the Materials Project"}, {"formula": "ScMg3", "space_group": "P6_3/mmc", "share_of_atoms": 0.25, "formation_energy_eV_per_atom": -0.033, "structure_is_from": "the Materials Project"}, {"formula": "ScMg", "space_group": "Pm-3m", "share_of_atoms": 0.125, "formation_energy_eV_per_atom": -0.039, "structure_is_from": "the Materials Project"}], "energy_above_that_mixture_meV_per_atom": 52}, "notes_on_the_results": {"notes": ["DFT reaches this structure both by itself and after a learned potential has taken the relaxation's first steps. No distortion of lower symmetry was looked for, except any that an order of spins or orbitals brings, so the crystal may be unstable against one.", "Another structure of this formula, one from the Materials Project in space group Fm-3m, lies 5 meV per atom below the crystal, which counts as a tie, and has nearly the same volume.", "The magnetic order is undecided, since the lowest states are too close to rank with confidence. DFT often gives a metal weak moments that the real one lacks, so this one's may not be real."]}, "run_times": {"relaxation_and_ground_state": ["The learned potential PET-MAD, first guess at the structure, which DFT may not use (4 atoms): 16 s on 4 vCPUs (Intel Xeon).", "r²SCAN single point, 10 runs: from 5 s (4 atoms, 384 k-points, light settings) to 28 s (8 atoms, 192 k-points, spin-polarised, light settings) on 4 vCPUs (Intel Xeon), summing to 2.2 min.", "r²SCAN single point (8 atoms, 1,280 k-points, spin-polarised): 13 s on 16 vCPUs (Intel Xeon).", "r²SCAN relaxation, 3 runs (4 atoms, spin-polarised): from 10 s (180 k-points, 4 steps) to 34 s (448 k-points, 10 steps) on 4 vCPUs (Intel Xeon), summing to 58 s.", "r²SCAN relaxation, 2 runs (4 atoms, spin-polarised, 6 steps): 21 s (2,592 k-points) and 22 s (2,560 k-points) on 16 vCPUs (Intel Xeon).", "r²SCAN single point with band energies (8 atoms, 1,280 k-points, bands at 129 k-points, spin-polarised): 19 s on 16 vCPUs (Intel Xeon).", "Together these used 34 vCPU-minutes."]}}